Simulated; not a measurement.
{"formula": "Ba2SnS4", "space_group": "Pna2_1", "property": "relaxed structure and formation energy", "method": {"name": "r²SCAN+rVV10", "program": "dft"}, "notes": ["A learned potential took the relaxation's first steps, and DFT finished it. No distortion of lower symmetry was looked for, except any that an order of spins or orbitals brings, so the crystal may be unstable against one.", "The values with spin–orbit coupling rest on a further run, with no atom moved. All the others leave it out.", "The hull is built from a list of measured and predicted phases of these elements, in the same method. Most of those were relaxed by a learned potential and then loosely by DFT, which in a few left the potential's cell as it was.", "A label such as Ba1 counts that element's sites, in the structure's order.", "The formation energy is relative to bcc Ba, grey Sn and orthorhombic S₈.", "A real form can lie above another if it is made at high pressure or temperature. DFT can also misrank two forms, as r²SCAN puts rutile above anatase, and hcp Co above bcc.", "The gap in r²SCAN+rVV10 is typically 20 to 30% too narrow, by our tests."], "values": {"formation_energy_eV_per_atom": -1.692, "energy_above_hull_meV_per_atom": 14, "cohesive_energy_eV_per_atom": 4.58, "band_gap_eV": 2.89, "gap_is_direct": true, "least_direct_gap_eV": 2.89, "density_g_per_cm3": 4.17, "volume_Å3_per_atom": 29.7, "magnetic_order": "none", "formation_energy_with_spin_orbit_eV_per_atom": -1.691, "band_gap_with_spin_orbit_eV": 2.88, "least_direct_gap_with_spin_orbit_eV": 2.88, "dimensions_of_bonding": 3, "is_polar": true, "nearest_neighbours_Å": {"Sn–S": 2.36, "Ba–S": 3.08}, "neighbours": {"Ba1 and Ba4": "6 S at 3.08 to 3.34 Å", "Ba2 and Ba3": "8 S at 3.11 to 3.50 Å", "Sn1 and Sn2": "4 S at 2.36 to 2.42 Å [SnS₄, with angles of 100 to 122°]", "S1, S4, S5 and S8": "1 Sn at 2.36 to 2.37 Å and 3 Ba at 3.08 to 3.29 Å", "S2, S3, S6 and S7": "1 Sn at 2.40 to 2.42 Å and 4 Ba at 3.11 to 3.50 Å"}, "shortest_distances_of_other_pairs_Å": {"Ba–Sn": 3.76}, "lowest_mixture_of_other_formulas": [{"formula": "Ba7Sn3S13", "space_group": "Pnma", "share_of_atoms": 0.821, "formation_energy_eV_per_atom": -1.775, "structure_is_from": "the Materials Project"}, {"formula": "BaSnS3", "space_group": "Pnma", "share_of_atoms": 0.179, "formation_energy_eV_per_atom": -1.373, "structure_is_from": "the Materials Project"}], "energy_above_that_mixture_meV_per_atom": 10}, "measured": ["Measured at an unlisted temperature: a = 17.823 Å, b = 7.359 Å and c = 12.613 Å (Susa and Steinfink, Journal of Solid State Chemistry 3, 75, 1971; COD 1528105). The relaxed volume is 0.5% larger. In the measured cell, the relaxed fractional coordinates put every atom within 0.08 Å of its measured place.", "Measured: density 4.18 g/cm³ (orthorhombic, X-ray diffraction).", "Measured: density 4.18 g/cm³ (orthorhombic, calculated from lattice parameters, X-ray).", "Measured: volume 29.54 Å³/atom (diffraction)."], "structure": {"cell": {"a": 17.811, "b": 7.398, "c": 12.62}, "sites": [["Ba", "4a", 0.0567, 0.2283, 0], ["Ba", "4a", 0.1264, 0.1959, 0.385], ["Ba", "4a", 0.1257, 0.7186, 0.7639], ["Ba", "4a", 0.1885, 0.6987, 0.1512], ["Sn", "4a", 0.0237, 0.2737, 0.6545], ["Sn", "4a", 0.2321, 0.7139, 0.4932], ["S", "4a", 0.0048, 0.0388, 0.7776], ["S", "4a", 0.0378, 0.4603, 0.2226], ["S", "4a", 0.0439, 0.7907, 0.9948], ["S", "4a", 0.1125, 0.8398, 0.5276], ["S", "4a", 0.149, 0.3557, 0.6169], ["S", "4a", 0.1985, 0.1392, 0.1515], ["S", "4a", 0.2022, 0.4828, 0.9366], ["S", "4a", 0.2482, 0.9974, 0.8571]], "relaxed_in": "r²SCAN+rVV10", "before_relaxation": {"source": "a measured one from the Crystallography Open Database", "space_group": "Pna2_1", "cell": {"a": 17.823, "b": 7.359, "c": 12.613}, "sites": [["Ba", "4a", 0.0546, 0.2337, 0], ["Ba", "4a", 0.1265, 0.2008, 0.3865], ["Ba", "4a", 0.1264, 0.7106, 0.7638], ["Ba", "4a", 0.1888, 0.7015, 0.1525], ["Sn", "4a", 0.0232, 0.2696, 0.6557], ["Sn", "4a", 0.2333, 0.7198, 0.4933], ["S", "4a", 0.0041, 0.0323, 0.7732], ["S", "4a", 0.0356, 0.4653, 0.2269], ["S", "4a", 0.0428, 0.789, 0.9925], ["S", "4a", 0.1131, 0.8387, 0.5234], ["S", "4a", 0.1494, 0.3502, 0.6185], ["S", "4a", 0.2001, 0.1447, 0.1478], ["S", "4a", 0.2025, 0.4886, 0.9339], ["S", "4a", 0.2475, 0.9972, 0.8594]]}}, "notes_on_the_results": {"notes": ["Through its 6 to 8 S, each Ba shares faces with 0 to 3 Ba, edges with 3 to 6 Ba and 1 to 2 Sn, and corners with 3 to 6 Ba and 4 Sn. Through its 4 S, each Sn shares edges with 3 Ba, and corners with 8 Ba.", "The crystal lies 14 meV per atom above another structure of this formula, one from the Materials Project in space group P2_1/c. That structure has a formation energy of −1.707 eV per atom and 28.7 Å³ per atom, and is listed with 28 atoms in its primitive cell. On its own mesh of k-points, that structure's gap is 2.4 eV in r²SCAN+rVV10. The Materials Project or the COD lists a sample in that space group.", "The relaxed crystal is itself among the listed phases, one from the Materials Project, and the Materials Project or the COD lists a sample in its space group.", "No moments survive from a start with parallel spins.", "The band gap is direct, at Γ."], "on_the_method": {"known_error": "On compounds with a large volume per atom in our tests, it missed measured formation enthalpies by 0.06 eV per atom and volumes by 1.7% on average. Its competing phases and elements may have used any of our builds. Put on one zero, their energies agreed within 0.13 meV per atom in nine of ten, but about one magnetic run in fifty ended in another state."}}, "run_times": {"relaxation_and_ground_state": ["The learned potential PET-MAD, first guess at the structure, which DFT may not use (56 atoms): 16 s on 4 vCPUs (AMD EPYC).", "r²SCAN+rVV10 single point, 2 runs (56 atoms): 36 s (6 k-points, spin-polarised) and 51 s (45 k-points) on 16 vCPUs (AMD EPYC).", "r²SCAN+rVV10 single point (56 atoms, 4 k-points): 38 s on 4 vCPUs (AMD EPYC).", "r²SCAN+rVV10 relaxation (56 atoms, 6 k-points, 5 steps): 37 s on 16 vCPUs (AMD EPYC).", "r²SCAN+rVV10 single point with band energies, 2 runs (56 atoms, 8 k-points): 31 s (bands at 4 k-points) and 70 s (bands at 27 k-points) on 16 vCPUs (AMD EPYC).", "r²SCAN+rVV10+SOC single point with band energies (56 atoms, 4 k-points, bands at 13 k-points): 3.6 min on 16 vCPUs (AMD EPYC).", "Together these used 2.0 vCPU-hours."]}}